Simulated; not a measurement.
{"formula": "C28H28Cl2Sn2", "space_group": "P-1", "property": "Mössbauer parameters", "of": {"nucleus": "119Sn"}, "method": {"name": "r²SCAN+rVV10", "program": "dft", "known_error": "In our tests its isomer shifts missed 27 measured ones by 0.12 mm/s on average, and its splittings were typically a quarter off, and too large for tin(II)."}, "notes": ["The parameters are for atoms at rest. Velocities are for the γ ray of 23.87 keV. The splitting has the sign of eQVzz, for the excited level's tabulated quadrupole moment Q of −132 mb (Stone, IAEA, INDC(NDS)-0833, 2021).", "The isomer shift is against CaSnO₃ or SnO₂, from the density at the nucleus by a straight line that is fitted to the measured shifts of 27 sites. How well it ranks similar crystals hasn't been tested.", "Spin–orbit coupling is left out, which can move the gradients at and beside Sn. In our tests it moved some heavy elements' by next to nothing, and Bi's in Bi₂Se₃ by over half.", "The remaining notes are on the crystal's structure and ground state.", "In a crystal of molecules, the gap in r²SCAN+rVV10 was typically 35 to 45% narrower than by G₀W₀ in our tests."], "caution": "The crystal's structure or ground state is in some doubt; see the notes after the results.", "structure": {"cell": {"a": 5.941, "b": 9.097, "c": 12.57, "alpha": 100.38, "beta": 100.02, "gamma": 101.66}, "sites": [["Sn", "2i", 0.1236, 0.3902, 0.1837], ["C", "2i", 0.0061, 0.2413, 0.3769], ["C", "2i", 0.0233, 0.9354, 0.9584], ["C", "2i", 0.0501, 0.1901, 0.4747], ["C", "2i", 0.1186, 0.223, 0.0385], ["C", "2i", 0.1411, 0.7317, 0.2586], ["C", "2i", 0.192, 0.3145, 0.3359], ["C", "2i", 0.2502, 0.6322, 0.1993], ["C", "2i", 0.2177, 0.8904, 0.2727], ["C", "2i", 0.2805, 0.211, 0.5325], ["C", "2i", 0.4225, 0.3362, 0.395], ["C", "2i", 0.4363, 0.6938, 0.1539], ["C", "2i", 0.4036, 0.9508, 0.2272], ["C", "2i", 0.4662, 0.2843, 0.4924], ["C", "2i", 0.5126, 0.8527, 0.1681], ["H", "2i", 0.0188, 0.0413, 0.1244], ["H", "2i", -0.006, 0.6858, 0.2934], ["H", "2i", 0.0471, 0.2616, 0.9652], ["H", "2i", 0.0964, 0.8678, 0.4953], ["H", "2i", 0.1744, 0.7761, 0.6671], ["H", "2i", 0.2115, 0.9383, 0.9763], ["H", "2i", 0.1322, 0.9671, 0.3186], ["H", "2i", 0.3023, 0.2225, 0.0391], ["H", "2i", 0.3161, 0.1709, 0.6085], ["H", "2i", 0.3421, 0.1004, 0.8669], ["H", "2i", 0.3541, 0.6966, 0.4621], ["H", "2i", 0.5242, 0.6192, 0.1077], ["H", "2i", 0.4616, 0.0744, 0.2371], ["H", "2i", 0.5703, 0.3952, 0.3664], ["Cl", "2i", 0.2936, 0.6256, 0.8347]], "relaxed_in": "r²SCAN+rVV10", "starting_structure": "a measured one from the Crystallography Open Database"}, "values": {"sites": {"Sn": {"isomer_shift_mm_per_s": 1.47, "quadrupole_splitting_mm_per_s": -3.55, "Vzz_1e21_V_per_m2": 42.6, "asymmetry": 0.14, "Vzz_axis": "at 80° to its shortest bond (to C)"}}}, "ground_state": {"method": "r²SCAN+rVV10", "program": "dft", "energy_above_hull_meV_per_atom": 174, "magnetic_order": "none"}, "notes_on_the_results": {"notes": ["By Löwdin's projections, Sn's valence shell holds 1.12 s and 1.78 p electrons, of which the p orbital along the axis of Vzz holds 0.44 electrons, and the two across it 0.67 each on average. These counts move charge from anions to cations, so they compare only between sites with like neighbours, and to about 0.03 electron. In our tests such counts followed large changes of a gradient, but not always those of about 10%. In a few test crystals an s electron was worth about +3.6 mm/s of shift, and a p electron −0.4.", "The remaining notes are on the crystal's structure and ground state.", "Its volume ends 9% smaller and its cell's a ends 7% shorter than in the measured structure from which it began. The calculation leaves out thermal and zero-point expansion."]}, "run_times": {"this_property": ["r²SCAN+rVV10 single point with electric field gradients (60 atoms, 72 k-points): 27 s on 16 vCPUs (AMD EPYC).", "r²SCAN+rVV10 single point (60 atoms, 72 k-points): 39 s on 16 vCPUs (AMD EPYC).", "Together these used 18 vCPU-minutes."]}}